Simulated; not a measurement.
{"material": "amorphous SiO₂/largely crystalline HfO₂ with an oxide layer of 75% Gd and 25% Lu", "family": "dipole layers between amorphous silica and largely crystalline hafnia", "design": {"dopant": "Gd", "codopant": "Lu", "share": 25}, "added_cations_1e14_per_cm2": {"Gd": 5.44, "Lu": 1.81}, "method": "Learned potentials made this structure. NEP89 quenched the two films, and PET-MAD relaxed them, and then, with every mass set to 25 u, melted the middle of the stack at 5000 K, held it at 3200 K for 4.5 ps, cooled it to 1400 K in 9 ps and then to 100 K, and relaxed it. r²SCAN in VASP at 420 eV (PAW, Γ point, dipole correction) then relaxed it for up to 12 steps, towards 0.12 eV/Å. Atoms tagged 0 stayed where the potentials put them, and those tagged 2 moved as one body. A threshold shift is the vacuum step of a blank, which is the same stack with a layer of HfO₂, less this stack's. The learned potential is poor for open 4f shells, so it melted Y in place of Gd, and only the DFT relaxation tells the two apart. There Gd is trivalent, with its 4f electrons held in the core, so their levels are left out of the gap. Our DFT code has no PAW file of Eu, Gd or Yb with 4f in the core, so VASP calculated these cells. The undoped ones are our DFT code's.", "check_against_measurements": "This method missed its check: for six elements, differences between mean shifts were 0.32 V off, where 0.25 was allowed and predicting no change gives 0.44. That supports a large change's direction, and not its size. The other quantities are unchecked. Measured with Gd alone, in other stacks: about −0.35 V from a cap of unknown dose, though +0.11 V without the gate's silicon overlayer (Caraveo-Frescas et al., Applied Physics Letters, 2012). No measured shift was compared for Lu.", "limits": "There is no silicon channel, gate metal or fixed charge, and the layer was put at the interface by hand. The potentials have no explicit long-range electrostatics. PET-MAD's energies favour large dipoles more than r²SCAN's do, so it probably exaggerates differences between layers. The slab's free faces can set its gap. The melt's height is fixed by an assumed volume for each oxide, which the added thickness mostly repeats.", "note": "This is one small glass. Its step scatters from glass to glass by 0.6 to 1.2 V, depending on the layer, so only the mean of many is a prediction. A state's shares are of its weight inside VASP's PAW spheres, and another division would give other shares.", "zero_of_the_shifts": "The blank only adds HfO₂ to HfO₂, which should shift nothing, yet its vacuum step lies 0.26 ± 0.05 V from that of the stack with no layer, for an unknown cause. So the zero of these shifts is unsure by about that much, and those from the blank were mostly more negative than the measured ones.", "threshold_shift_of_all_cells_V": {"mean": -0.464, "standard_error": 0.085, "cells": 128, "mean_from_the_stack_with_no_layer": -0.2}, "r2SCAN": {"vacuum_step_hafnia_less_silica_eV": 1.846, "slab_gap_eV": 3.479, "highest_filled_state_shares": {"Si": 0.0, "O": 0.86, "Hf": 0.14, "Gd": 0.0, "Lu": 0.0}, "lowest_empty_state_shares": {"Si": 0.32, "O": 0.51, "Hf": 0.04, "Gd": 0.12, "Lu": 0.01}, "threshold_shift_V": -2.243, "largest_force_left_eV_per_angstrom": 0.098, "dopants": {"Gd": {"effective_coordination_number": 5.71, "oxygen_bond_angstrom": 2.299, "share_of_its_oxygens_on_Si": 0.36, "share_of_its_oxygens_on_Hf": 0.68}, "Lu": {"effective_coordination_number": 5.46, "oxygen_bond_angstrom": 2.216, "share_of_its_oxygens_on_Si": 0.25, "share_of_its_oxygens_on_Hf": 0.75}}, "Si_O_Si_bridges": 43, "oxygens_on_one_Si": 10, "O_O_bonds": 0}, "structure_from_the_learned_potentials": {"cell_angstrom": [10.5, 10.5, 30.0], "elements": "Si O O Si Si Si Si O O Si Si O Si O O O O O O Si O O Si O O O O Si O Si O Si O O O O O O Si O O O Si O Si O Si Si O Si O Si Si O O Si O O O O O O O Si O Si O O O O O O O O O O Hf O O O O O O Hf Hf O Hf Hf Hf Hf O Hf O O Hf Hf Hf O O O O O O Hf Hf O O O O O O O Hf O O Hf O O O O O Hf O Hf O O O O O O O Hf O Hf O Hf Hf O O O Hf O Hf Hf O O O O O O O O Gd Gd O Gd Gd O O Lu Gd O Lu Gd", "tags": "11100111110010101000110110011010100010101011100001110010100110110111010111121121121111111211121121112122112111212211122121112212122112112111221111111111111111111111", "positions_angstrom": [[1.737, 3.146, 10.516], [3.162, 2.394, 10.264], [3.536, 8.51, 11.83], [3.596, 3.694, 6.588], [5.059, 10.08, 8.408], [7.512, 2.368, 14.178], [3.373, 4.724, 12.215], [1.916, 4.393, 11.518], [10.406, 10.424, 12.4], [3.462, 7.78, 13.248], [6.963, 6.134, 8.175], [6.933, 4.547, 8.466], [0.573, 0.408, 11.055], [4.485, 0.013, 5.197], [1.379, 0.51, 15.187], [4.47, 0.942, 7.711], [7.352, 4.255, 18.419], [0.477, 1.61, 7.855], [4.698, 9.013, 7.26], [1.615, 8.083, 7.046], [1.582, 3.538, 20.115], [10.386, 6.012, 9.3], [4.222, 6.594, 6.54], [7.293, 5.665, 12.084], [7.909, 3.442, 10.713], [10.227, 4.294, 7.197], [6.672, 10.283, 8.574], [3.645, 9.996, 11.254], [8.339, 1.014, 14.506], [5.058, 1.201, 6.194], [9.763, 4.957, 11.626], [3.952, 9.093, 5.796], [10.195, 0.076, 9.736], [4.401, 7.62, 5.26], [2.312, 8.982, 5.837], [0.42, 6.954, 6.974], [4.599, 8.158, 14.28], [8.428, 6.353, 7.472], [4.331, 3.38, 9.694], [5.656, 6.439, 7.283], [3.634, 6.208, 12.823], [4.059, 3.789, 8.135], [5.021, 0.964, 13.813], [5.749, 0.088, 14.962], [7.148, 3.206, 9.33], [4.502, 2.638, 5.744], [7.608, 0.792, 7.675], [0.862, 3.185, 7.672], [8.03, 2.126, 8.547], [7.448, 7.116, 11.169], [1.929, 7.996, 13.928], [10.227, 6.323, 10.874], [9.959, 5.845, 7.713], [2.048, 3.235, 6.571], [9.034, 7.422, 10.984], [10.395, 0.1, 8.108], [6.858, 6.89, 9.655], [1.39, 3.783, 9.098], [3.802, 5.15, 5.939], [4.447, 9.874, 9.865], [0.767, 2.075, 11.269], [8.996, 0.065, 7.246], [3.318, 3.814, 13.531], [0.746, 6.836, 13.519], [0.916, 9.347, 7.847], [8.313, 4.361, 11.935], [5.72, 2.574, 9.712], [3.796, 1.612, 14.646], [6.688, 1.162, 6.359], [4.389, 4.532, 10.895], [2.917, 7.122, 7.455], [6.95, 8.162, 12.268], [3.922, 10.417, 20.864], [5.648, 6.435, 18.183], [0.442, 7.913, 17.416], [6.768, 0.25, 24.803], [6.184, 4.915, 16.968], [6.71, 1.663, 17.181], [8.698, 6.027, 23.163], [0.315, 2.92, 14.975], [7.502, 8.392, 15.133], [9.962, 3.986, 22.421], [9.755, 7.296, 13.954], [7.914, 2.41, 18.573], [9.19, 7.42, 16.222], [3.481, 1.353, 18.515], [0.275, 1.482, 16.612], [2.706, 10.178, 19.326], [0.253, 2.321, 21.374], [5.296, 5.827, 23.672], [9.169, 7.558, 21.091], [5.6, 2.26, 21.818], [2.712, 7.262, 16.469], [3.609, 9.418, 23.631], [6.737, 10.112, 19.981], [10.33, 5.957, 21.805], [7.635, 7.605, 22.456], [4.178, 2.811, 20.512], [10.052, 5.536, 16.832], [3.628, 8.248, 18.934], [6.681, 4.828, 24.646], [9.428, 3.108, 17.104], [0.401, 7.528, 22.927], [5.528, 9.869, 23.612], [1.631, 9.097, 16.088], [6.425, 8.34, 20.779], [7.442, 2.693, 22.713], [3.632, 7.532, 21.401], [3.693, 5.251, 19.91], [8.398, 8.433, 17.721], [2.02, 2.49, 22.547], [6.136, 6.099, 21.816], [2.773, 0.562, 22.375], [6.094, 7.897, 23.783], [1.091, 10.362, 17.745], [5.013, 6.837, 20.208], [0.93, 8.774, 19.94], [6.414, 0.282, 21.995], [4.654, 4.114, 22.649], [2.074, 4.985, 17.805], [3.542, 6.558, 24.174], [2.948, 4.114, 21.669], [8.763, 10.031, 20.16], [9.336, 4.277, 15.482], [8.577, 9.284, 23.074], [9.921, 0.818, 22.518], [5.988, 9.791, 18.094], [8.933, 2.414, 24.752], [3.394, 9.813, 16.685], [1.869, 5.653, 22.14], [4.489, 1.304, 23.199], [0.215, 4.209, 18.491], [5.07, 5.925, 15.545], [8.211, 0.942, 23.633], [6.158, 2.072, 13.337], [10.217, 9.271, 21.825], [8.335, 4.069, 23.848], [9.644, 2.836, 19.719], [1.421, 0.765, 20.603], [6.696, 1.723, 20.021], [2.492, 7.686, 22.93], [1.487, 9.617, 22.679], [3.204, 3.377, 18.761], [9.953, 9.392, 18.615], [2.124, 10.452, 10.943], [7.809, 5.867, 15.654], [7.37, 3.42, 15.41], [9.167, 0.657, 17.719], [1.071, 5.514, 14.357], [4.352, 0.406, 12.407], [8.461, 3.466, 13.272], [0.885, 6.879, 11.863], [1.83, 2.041, 13.724], [8.897, 9.399, 13.547], [1.435, 2.653, 17.646], [4.722, 8.094, 16.916], [2.928, 5.21, 15.7], [0.197, 5.791, 19.744], [4.471, 3.703, 17.121], [1.891, 6.914, 18.802], [4.63, 1.196, 16.721], [9.943, 9.296, 15.546], [6.405, 6.923, 14.129], [7.544, 10.264, 16.426]]}, "structure_after_r2SCAN": {"cell_angstrom": [10.5, 10.5, 30.0], "elements": "Si O O Si Si Si Si O O Si Si O Si O O O O O O Si O O Si O O O O Si O Si O Si O O O O O O Si O O O Si O Si O Si Si O Si O Si Si O O Si O O O O O O O Si O Si O O O O O O O O O O Hf O O O O O O Hf Hf O Hf Hf Hf Hf O Hf O O Hf Hf Hf O O O O O O Hf Hf O O O O O O O Hf O O Hf O O O O O Hf O Hf O O O O O O O Hf O Hf O Hf Hf O O O Hf O Hf Hf O O O O O O O O Gd Gd O Gd Gd O O Lu Gd O Lu Gd", "tags": "11100111110010101000110110011010100010101011100001110010100110110111010111121121121111111211121121112122112111212211122121112212122112112111221111111111111111111111", "positions_angstrom": [[1.727, 3.06, 10.481], [3.133, 2.29, 10.17], [3.504, 8.423, 11.77], [3.596, 3.694, 6.588], [5.059, 10.08, 8.408], [7.41, 2.243, 14.068], [3.38, 4.607, 12.209], [1.915, 4.242, 11.542], [10.454, 10.362, 12.386], [3.451, 7.671, 13.182], [6.963, 6.134, 8.175], [6.933, 4.547, 8.466], [0.541, 0.317, 11.001], [4.485, 0.013, 5.197], [1.297, 0.348, 15.057], [4.47, 0.942, 7.711], [7.329, 4.065, 18.238], [0.477, 1.61, 7.855], [4.698, 9.013, 7.26], [1.615, 8.083, 7.046], [1.477, 3.323, 19.956], [10.392, 6.002, 9.275], [4.222, 6.594, 6.54], [7.275, 5.627, 12.044], [7.841, 3.402, 10.711], [10.227, 4.294, 7.197], [6.672, 10.283, 8.574], [3.567, 9.898, 11.179], [8.3, 0.93, 14.38], [5.058, 1.201, 6.194], [9.731, 4.904, 11.56], [3.952, 9.093, 5.796], [10.112, 0.02, 9.708], [4.401, 7.62, 5.26], [2.312, 8.982, 5.837], [0.42, 6.954, 6.974], [4.596, 8.013, 14.209], [8.428, 6.353, 7.472], [4.314, 3.294, 9.669], [5.656, 6.439, 7.283], [3.63, 6.118, 12.713], [4.059, 3.789, 8.135], [4.952, 0.863, 13.694], [5.728, -0.05, 14.765], [7.121, 3.192, 9.315], [4.502, 2.638, 5.744], [7.608, 0.792, 7.675], [0.862, 3.185, 7.672], [8.03, 2.126, 8.547], [7.42, 7.085, 11.146], [1.915, 7.92, 13.829], [10.206, 6.283, 10.844], [9.959, 5.845, 7.713], [2.048, 3.235, 6.571], [9.011, 7.382, 10.966], [10.395, 0.1, 8.108], [6.835, 6.893, 9.629], [1.39, 3.783, 9.098], [3.802, 5.15, 5.939], [4.433, 9.8, 9.828], [0.732, 1.977, 11.157], [8.996, 0.065, 7.246], [3.391, 3.693, 13.507], [0.765, 6.734, 13.423], [0.916, 9.347, 7.847], [8.288, 4.317, 11.918], [5.706, 2.501, 9.627], [3.735, 1.469, 14.563], [6.688, 1.162, 6.359], [4.379, 4.412, 10.874], [2.917, 7.122, 7.455], [6.889, 8.122, 12.221], [3.819, 10.189, 20.687], [5.528, 6.189, 18.066], [0.365, 7.726, 17.251], [6.66, 0.026, 24.613], [6.076, 4.684, 16.859], [6.673, 1.503, 17.046], [8.59, 5.802, 22.973], [0.246, 2.802, 14.868], [7.467, 8.191, 15.004], [9.854, 3.762, 22.232], [9.78, 7.182, 13.869], [7.844, 2.209, 18.463], [9.132, 7.23, 16.085], [3.339, 1.146, 18.382], [0.187, 1.292, 16.487], [2.588, 9.974, 19.176], [0.152, 2.103, 21.227], [5.187, 5.602, 23.482], [9.063, 7.337, 20.92], [5.486, 2.048, 21.65], [2.614, 7.081, 16.304], [3.5, 9.194, 23.441], [6.626, 9.9, 19.845], [10.219, 5.733, 21.639], [7.526, 7.38, 22.267], [4.04, 2.56, 20.368], [9.996, 5.337, 16.683], [3.481, 8.052, 18.758], [6.572, 4.604, 24.456], [9.332, 2.889, 16.98], [0.292, 7.303, 22.737], [5.42, 9.645, 23.422], [1.559, 8.934, 15.957], [6.307, 8.117, 20.594], [7.334, 2.469, 22.523], [3.507, 7.317, 21.205], [3.613, 5.01, 19.782], [8.322, 8.219, 17.578], [1.912, 2.265, 22.358], [6.029, 5.869, 21.628], [2.664, 0.337, 22.185], [5.985, 7.673, 23.593], [0.999, 10.168, 17.593], [4.908, 6.598, 20.066], [0.813, 8.563, 19.764], [6.305, 0.058, 21.805], [4.546, 3.889, 22.459], [1.978, 4.8, 17.711], [3.433, 6.334, 23.985], [2.837, 3.894, 21.518], [8.64, 9.81, 19.987], [9.209, 4.068, 15.416], [8.468, 9.06, 22.884], [9.812, 0.594, 22.328], [5.885, 9.63, 17.934], [8.824, 2.189, 24.562], [3.306, 9.635, 16.502], [1.76, 5.428, 21.95], [4.38, 1.08, 23.009], [0.125, 4.01, 18.364], [5.045, 5.744, 15.424], [8.102, 0.718, 23.443], [6.091, 1.952, 13.17], [10.11, 9.038, 21.669], [8.226, 3.845, 23.658], [9.556, 2.639, 19.574], [1.313, 0.55, 20.431], [6.577, 1.517, 19.851], [2.383, 7.461, 22.74], [1.378, 9.392, 22.489], [3.09, 3.165, 18.645], [9.855, 9.195, 18.466], [2.061, 10.317, 10.768], [7.774, 5.688, 15.492], [7.201, 3.268, 15.301], [9.099, 0.477, 17.613], [1.149, 5.385, 14.154], [4.208, 0.368, 12.301], [8.394, 3.386, 13.224], [0.906, 6.818, 11.764], [1.758, 1.9, 13.63], [8.831, 9.303, 13.444], [1.348, 2.47, 17.484], [4.65, 7.895, 16.788], [2.86, 5.007, 15.614], [0.102, 5.587, 19.584], [4.391, 3.503, 17.026], [1.77, 6.728, 18.652], [4.573, 1.012, 16.636], [9.836, 9.181, 15.457], [6.364, 6.745, 14.056], [7.474, 10.076, 16.306]]}, "run_times": ["melt and quench of 2 cells with the learned potential PET-MAD, 64 runs (164 atoms): 1,991 to 5,593 s each on 4 vCPUs (AMD EPYC, Intel Xeon).", "r²SCAN relaxation in VASP, 128 runs (164 atoms): 2,190 to 6,919 s each on 16 vCPUs (AMD EPYC, Intel Xeon).", "a step, with no result as it stopped with an error, 8 runs: 3,705 to 4,633 s each on 16 vCPUs (AMD EPYC, Intel Xeon)."]}